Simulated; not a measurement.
{"formula": "NaCl", "space_group": "Fm-3m", "property": "the elastic constants, and the bulk, shear and Young's moduli, in HSE06", "method": {"name": "small strains in HSE06, starting from the crystal as relaxed in HSE06", "program": "dft", "run_in": "HSE06", "as_run": ["The DFT code strained the relaxed crystal in HSE06. Its stresses are corrected for a coarse k-mesh by runs of r²SCAN."], "in_general": "The crystal is relaxed in HSE06, with D3 dispersion if its ground state is in HSE06+D3 or has layers, chains or molecules, and strained slightly along each independent direction, in its magnetic order. Each cell's atoms are relaxed on a coarse k-mesh, and r²SCAN's change of stress on a fine one corrects for that, except in magnetic, correlated or nearly gapless insulators. The moduli are Hill's means at 0 K. The DFT code relaxes the crystal and each strained cell's atoms, and gives the stresses. Our own scripts combine them and fit the constants."}, "notes": ["The DFT code strained the relaxed crystal in HSE06. Its stresses are corrected for a coarse k-mesh by runs of r²SCAN."], "values": {"bulk_modulus_in_HSE06_in_GPa": 25, "shear_modulus_in_HSE06_in_GPa": 15, "Young's_modulus_in_HSE06_in_GPa": 38}, "structure": {"cell": {"a": 5.654}, "sites": [["Na", "4a", 0, 0, 0], ["Cl", "4b", 0.5, 0.5, 0.5]], "relaxed_in": "HSE06", "starting_structure": "a measured one from the Crystallography Open Database"}, "notes_on_the_results": {"notes": ["Elastic constants in GPa (atoms relaxed under strains of about 1%): C₁₁ = 50.7, C₁₂ = 12.1, C₄₄ = 13.1.", "A polycrystal, by Hill's mean: bulk modulus 25.0 GPa, shear modulus 15.3 GPa, Young's modulus 38.1 GPa, Poisson's ratio 0.25.", "Held at the hybrid's lattice and not its own, and with its atoms relaxed, r²SCAN gives a bulk modulus of 24.5 GPa and a shear modulus of 16.0 GPa."]}, "run_times": {"this_calculation": ["r²SCAN relaxation in a fixed cell for the elastic constants, 3 runs (2 atoms, 432 k-points, 1 step): 1 to 2 s each on 4 vCPUs (Intel Xeon), summing to 5 s.", "HSE06 relaxation in a fixed cell for the elastic constants, 2 runs (2 atoms, 4×4×4 k-mesh, 1 step): 3 s each on 16 vCPUs (Intel Xeon).", "r²SCAN single point for the elastic constants, 4 runs (2 atoms): from 1 s (4×4×4 k-mesh) to 2 s (432 k-points) on 4 vCPUs (Intel Xeon), summing to 5 s.", "Together these used 2.3 vCPU-minutes."]}}